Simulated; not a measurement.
{"formula": "YbAg2Se2", "space_group": "P-3m1", "property": "optical response and colour of a metal", "method": {"name": "r²SCAN", "program": "dft", "known_error": "In our tests on 21 metals, its reflectance near 633 nm missed the measured one by 4 percentage points in the median, but by 19 to 28 in copper, TiN and AuAl₂, and in an earlier test by 38 in VN."}, "notes": ["The spectrum is that of independent particles, without local fields or spin–orbit coupling. The free electrons' damping isn't calculated, but taken as 0.1 eV. The transitions between bands are smeared by 0.1 eV, and their lifetimes, which would smooth peaks and dips, are left out.", "A reflectance is a flat surface's at normal incidence, and the colour is that of its mirror reflection in daylight. They and ε are means over polarisations. The film is free-standing and has that mean ε, and the sunlight is AM1.5G. The sphere is far smaller than the wavelength, and a value for a range is a mean over photon energy.", "r²SCAN puts the filled d bands of Ag too high, so any transitions from them begin too low, in a true metal by some tenths of an eV. Correlation, which makes the electrons of a narrow f band heavier, is left out, so the real plasma energies are probably lower. r²SCAN misplaces the f levels of Yb, so the transitions from or to them are unreliable.", "The lowest plasmon is taken as the first energy at which ε₁ rises through zero with an ε₂ under 2, or under 5 if that zero is sharp. The strongest peak of energy loss can lie far higher. Over 8 eV ε₁ often grazes zero, so the plasmon can be many eV wide, and another zero could have counted. Its energy hasn't been tested against measurement.", "The remaining notes are on the crystal's structure and ground state.", "r²SCAN binds trivalent Yb too weakly, by about 0.6 eV for each Yb atom beyond its usual error, and divalent YbCl₂ by 0.4, in our tests against measurement."], "caution": "The crystal's structure or ground state is in some doubt; see the notes after the results.", "values": {"unscreened_plasma_energy_of_free_electrons_eV": 0.48, "least_unscreened_plasma_energy_over_polarisations_eV": 0.41, "polarisation_of_plasmon_and_onset": "along c", "lowest_plasmon_eV": 10.23, "interband_onset_eV": null, "reflectance_percent": {"450 nm": 26, "550 nm": 26, "633 nm": 22, "650 nm": 21}, "permittivity_at_633_nm": {"ε1": 7.1, "ε2": 2.0}, "interband_ε2": {"0.5 eV": 17, "0.75 eV": 4.4, "1 eV": 2.9, "1.25 eV": 2.7, "1.5 eV": 3.5, "2 eV": 1.9, "3 eV": 3.6, "5 eV": 8.7}, "colour_CIELAB": {"L*": 57, "a*": -3, "b*": -1, "C*": 3}, "sunlight_absorbed_by_an_opaque_piece_percent": 75, "daylight_through_a_10_nm_film_percent": 67, "width_of_hyperbolic_range_eV": 0.0, "absorption_of_a_small_sphere_in_water_um2_per_um3": {"400 to 700 nm": 5.8, "700 to 1350 nm": 3.8}, "mean_interband_ε2_from_800_to_2500_nm": 4.7}, "structure": {"cell": {"a": 4.313, "c": 7.106}, "sites": [["Ag", "2d", "1/3", "2/3", 0.3887], ["Yb", "1a", 0, 0, 0], ["Se", "2d", "1/3", "2/3", 0.7789]], "relaxed_in": "r²SCAN", "starting_structure": "a calculated one from the Open Quantum Materials Database"}, "ground_state": {"method": "r²SCAN", "program": "dft", "energy_above_hull_meV_per_atom": 50, "magnetic_order": "none"}, "notes_on_the_results": {"notes": ["The free electrons' plasma energy is 0.48 eV (0.4 across c and 0.6 along c). The plasmon is given for light polarised along c, where the crystal conducts best. That polarisation's ε₁ first rises through zero at 0.71 eV, but with an ε₂ of 6.7 that is too damped to count as a plasmon. The lowest zero that is sharp, or has little loss, is the plasmon at 10.23 eV.", "Up to 8 eV, the mean ε₂ of the transitions between bands has local peaks of 3.9 at 1.6 eV, 9.7 at 4.0 eV and 9.0 at 5.2 eV. For light polarised along c, the ε₂ of the transitions between bands is already over 1 at 0.3 eV, the lowest energy that is looked at, so no onset is given. A clear window, in which it stays under 1 just above the plasmon, is looked for only where the plasmon lies under 5 eV.", "At 633 nm, depending on the polarisation, it reflects 20% across c and 26% along c, a contrast of 6 points.", "Between 0.5 and 5 eV, a small sphere of it in water absorbs with its most prominent peak at 0.69 eV, where its cross-section for each volume is 6.1 μm² per μm³ and ε is −0.56 + 7.5i for the polarisation that absorbs most. By 5 eV that cross-section has risen further, to 32. The sphere's plasmon needs ε₁ near −3.5 and a small ε₂.", "From 6.48 eV to 7.17 eV, ε₁ is negative for one polarisation and positive for another, and that is the widest of several such stretches. But to count as hyperbolic it has to be larger in size than ε₂ in both, and no such range is 0.05 eV wide. Within that stretch it comes nearest at 6.91 eV, where ε is 0.68 + 6.9i across c and −0.78 + 7.7i along c.", "The remaining notes are on the crystal's structure and ground state.", "r²SCAN puts ytterbium's filled 4f states too high, which often closes a gap. In that functional the crystal's electrons nearly fill whole bands, so the real one may well be a semiconductor.", "Spin–orbit coupling takes the ground state's density of states at the Fermi level from 0.30 to 1.74 per eV per atom. So large a change may come from a sharp peak, and is then unreliable."]}, "run_times": {"this_property": ["r²SCAN single point with independent-particle optics (5 atoms, 600 k-points, 86 bands, k·p interpolation between the k-points): 30 s on 4 vCPUs (AMD EPYC)."]}}